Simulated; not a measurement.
{"formula": "AgAu4Zn7", "space_group": "P-1", "property": "electric field gradients and quadrupole couplings", "method": {"name": "r²SCAN", "program": "dft", "known_error": "These runs use's own PAW data, which differ from the ground state's."}, "notes": ["The gradients are for atoms at rest. Vzz is the tensor's principal value of largest size. A coupling is the size of eQVzz/h, for the isotope's tabulated quadrupole moment Q (Stone, IAEA, INDC(NDS)-0833, 2021). A site's number counts its element's sites in the structure's order.", "Spin–orbit coupling is left out, which can move the gradients at and beside Au. In our tests it moved some heavy elements' by next to nothing, and Bi's in Bi₂Se₃ by over half.", "At Ag, Zn1, Zn2, Zn3 and Zn4, a coarser mesh of k-points may change the gradient by up to a quarter, or by 0.04 × 10²¹ V/m² where it is small."], "caution": "Some of these results are doubtful; see the notes after them.", "structure": {"cell": {"a": 4.933, "b": 5.08, "c": 7.93, "alpha": 95.5, "beta": 96.5, "gamma": 96.98}, "sites": [["Ag", "1a", 0, 0, 0], ["Au", "2i", 0.1622, 0.4296, 0.6623], ["Au", "2i", 0.3699, 0.8105, 0.2325], ["Zn", "1c", 0, 0.5, 0], ["Zn", "2i", 0.2352, 0.9109, 0.5509], ["Zn", "2i", 0.2709, 0.312, 0.3413], ["Zn", "2i", 0.4632, 0.7416, 0.914]], "relaxed_in": "r²SCAN", "starting_structure": "a calculated one from the Alexandria database"}, "values": {"sites": {"Ag": {"Vzz_1e21_V_per_m2": -10.5, "asymmetry": 0.72}, "Au1": {"Vzz_1e21_V_per_m2": 11.0, "asymmetry": 0.44, "Vzz_axis": "at 81° to its shortest bond (to Zn)", "isotope": "197Au", "quadrupole_coupling_size_MHz": 146, "highest_NQR_line_MHz": 75.4}, "Au2": {"Vzz_1e21_V_per_m2": -11.2, "asymmetry": 0.51, "Vzz_axis": "at 30° to its shortest bond (to Zn)", "isotope": "197Au", "quadrupole_coupling_size_MHz": 148, "highest_NQR_line_MHz": 77.0}, "Zn1": {"Vzz_1e21_V_per_m2": -5.52, "asymmetry": 0.55, "isotope": "67Zn", "quadrupole_coupling_size_MHz": 16.3, "highest_NQR_line_MHz": 4.64}, "Zn2": {"Vzz_1e21_V_per_m2": -3.69, "asymmetry": 0.95, "isotope": "67Zn", "quadrupole_coupling_size_MHz": 10.9, "highest_NQR_line_MHz": 2.9}, "Zn3": {"Vzz_1e21_V_per_m2": 4.88, "asymmetry": 0.71, "isotope": "67Zn", "quadrupole_coupling_size_MHz": 14.4, "highest_NQR_line_MHz": 3.99}, "Zn4": {"Vzz_1e21_V_per_m2": 5.31, "asymmetry": 0.25, "isotope": "67Zn", "quadrupole_coupling_size_MHz": 15.7, "highest_NQR_line_MHz": 4.65}}}, "ground_state": {"method": "r²SCAN", "program": "dft", "energy_above_hull_meV_per_atom": 62, "magnetic_order": "none"}, "notes_on_the_results": {"notes": ["By Löwdin's projections in the DFT code, Au1's d orbitals hold 9.78 electrons, and dxy + dx²−y² − (dxz + dyz)/2 − dz² is −0.03, with z along the axis of Vzz; Au2's d orbitals hold 9.77 electrons, and dxy + dx²−y² − (dxz + dyz)/2 − dz² is +0.01, with z along the axis of Vzz. These counts move charge from anions to cations, so they compare only between sites with like neighbours, and to about 0.03 electron. A positive imbalance makes Vzz more positive, but uneven p orbitals, which aren't counted, often outweigh it.", "The gradient at Au1 and Au2 is less sure than the known error says. Those of linear gold(I) were 11 to 38% too small, and those of square-planar gold(III) up to 1.9 mm/s off, most of all where the measured one is near zero.", "Where the asymmetry is near 1, Vzz's sign and axis say little."]}, "run_times": {"this_property": ["r²SCAN single point with electric field gradients (12 atoms, 1,040 k-points): 61 s on 16 vCPUs (Intel Xeon).", "r²SCAN single point with electric field gradients on a coarser k-mesh as a check (12 atoms, 480 k-points): 83 s on 4 vCPUs (Intel Xeon).", "r²SCAN single point (12 atoms, 480 k-points): 38 s on 16 vCPUs (AMD EPYC).", "Together these used 32 vCPU-minutes."]}}